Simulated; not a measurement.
{"formula": "NbRuRhCu", "space_group": "Pmmm", "property": "relaxed structure and formation energy", "method": {"name": "r²SCAN", "program": "dft", "known_error": "On alloys and other crystals with few anions or none in our tests, it missed measured formation enthalpies by 0.05 eV per atom and volumes by 1.5% on average. Its competing phases and elements may have used any of our builds. Put on one zero, their energies agreed within 0.13 meV per atom in nine of ten, but about one magnetic run in fifty ended in another state."}, "notes": ["A learned potential took the relaxation's first steps, and DFT finished it. No distortion of lower symmetry was looked for, except any that an order of spins or orbitals brings, so the crystal may be unstable against one.", "The hull is built from a list of measured and predicted phases of these elements, in the same method. Most of those were relaxed by a learned potential and then loosely by DFT, which in a few left the potential's cell as it was.", "In our tests the cohesive energies of 22 transition metals missed by 0.4 eV per atom on average, and a compound carries its elements' errors in proportion.", "The states at the Fermi level are averaged over about 0.1 eV.", "The formation energy is relative to bcc Nb, hcp Ru, fcc Rh and fcc Cu.", "Our list of phases has no other structure of this formula, so none was compared.", "The calculation leaves out spin–orbit coupling, which is strong on Ru, and can change or remove the moments, and with them the order and any gap."], "caution": "Some of these results are doubtful; see the notes after them.", "structure": {"cell": {"a": 3.557, "b": 3.928, "c": 4.016}, "sites": [["Nb", "1a", 0, 0, 0], ["Ru", "1f", 0.5, 0.5, 0], ["Rh", "1d", 0.5, 0, 0.5], ["Cu", "1g", 0, 0.5, 0.5]], "relaxed_in": "r²SCAN", "before_relaxation": {"source": "a calculated one from the Alexandria database", "space_group": "Pmmm", "cell": {"a": 3.614, "b": 3.969, "c": 4.038}, "sites": [["Nb", "1a", 0, 0, 0], ["Ru", "1f", 0.5, 0.5, 0], ["Rh", "1d", 0.5, 0, 0.5], ["Cu", "1g", 0, 0.5, 0.5]]}}, "values": {"formation_energy_eV_per_atom": -0.26, "energy_above_hull_meV_per_atom": 57, "cohesive_energy_eV_per_atom": 5.78, "band_gap_eV": 0.0, "states_at_fermi_level_per_eV_per_atom": 0.65, "unenhanced_sommerfeld_coefficient_mJ_per_K2_per_mol_of_atoms": 1.53, "density_g_per_cm3": 10.67, "volume_Å3_per_atom": 14.03, "magnetic_order": "ferromagnetic", "kind_of_order_is_decided_in_this_method": true, "net_moment_μB_per_formula_unit": 0.5, "dimensions_of_bonding": 3, "is_polar": false, "nearest_neighbours_Å": {"Nb–Ru": 2.65, "Rh–Cu": 2.65}, "neighbours": {"Nb": "4 Ru at 2.65 Å, 4 Rh at 2.68 Å and 4 Cu at 2.81 Å [cuboctahedron]", "Ru": "4 Nb at 2.65 Å, 4 Cu at 2.68 Å and 4 Rh at 2.81 Å [cuboctahedron]", "Rh": "4 Cu at 2.65 Å, 4 Nb at 2.68 Å and 4 Ru at 2.81 Å [cuboctahedron]", "Cu": "4 Rh at 2.65 Å, 4 Ru at 2.68 Å and 4 Nb at 2.81 Å [cuboctahedron]"}, "shortest_distances_of_other_pairs_Å": {"Nb–Nb": 3.56, "Ru–Ru": 3.56, "Rh–Rh": 3.56, "Cu–Cu": 3.56}, "lowest_mixture_of_other_formulas": [{"formula": "NbRh3", "space_group": "P6_3/mmc", "share_of_atoms": 0.333, "formation_energy_eV_per_atom": -0.582, "structure_is_from": "the Materials Project"}, {"formula": "Nb3Ru5", "space_group": "Pbam", "share_of_atoms": 0.333, "formation_energy_eV_per_atom": -0.292, "structure_is_from": "our own calculations"}, {"formula": "Cu", "share_of_atoms": 0.25}, {"formula": "NbRu", "space_group": "Immm", "share_of_atoms": 0.083, "formation_energy_eV_per_atom": -0.309, "structure_is_by_analogy": true}], "energy_above_that_mixture_meV_per_atom": 57}, "notes_on_the_results": {"notes": ["DFT often gives a metal weak moments that the real one lacks, so this one's may not be real."]}, "run_times": {"relaxation_and_ground_state": ["The learned potential PET-MAD, first guess at the structure, which DFT may not use (4 atoms): 14 s on 4 vCPUs (AMD EPYC).", "r²SCAN single point, 10 runs (4 atoms): from 9 s (560 k-points, light settings) to 20 s (640 k-points, spin-polarised, light settings) on 4 vCPUs (Intel Xeon), summing to 2.5 min.", "r²SCAN relaxation, 3 runs (4 atoms): from 9 s (672 k-points, spin-polarised, 6 steps) to 21 s (3,744 k-points, 6 steps) on 16 vCPUs, summing to 50 s.", "r²SCAN single point, 7 runs (8 atoms, spin-polarised, light settings): from 60 s (280 k-points) to 2.2 min (294 k-points) on 4 vCPUs (Intel Xeon), summing to 12 min.", "r²SCAN single point (8 atoms, 7×7×7 k-mesh, spin-polarised, light settings): 19 s on 16 vCPUs (AMD EPYC).", "r²SCAN single point with band energies (4 atoms, 3,744 k-points, bands at 605 k-points, spin-polarised): 43 s on 16 vCPUs (Intel Xeon).", "Together these used 87 vCPU-minutes."]}}